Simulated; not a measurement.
{"formula": "Rb3Tl2I5", "space_group": "C2/m", "property": "point defect", "of": {"defect": "Tl on Rb's site", "site": ["Rb", "4i", 0.2038, 0, 0.7958]}, "method": {"name": "HSE06 supercell at one k-point, with the atoms held where r²SCAN+rVV10 left them after a search in PBEsol, and corrected for its size", "program": "VASP 6.6.1, with our DFT code for the band gap and the permittivities, and pydefect 0.10.1 for the correction"}, "notes": ["Charges from +2 to 0 were calculated, in a supercell of 50 atoms whose images lie 12.4 Å apart. There, at one mean-value k-point, away from Γ, VASP relaxed twelve defect structures with PBEsol, and then, with r²SCAN+rVV10, the best at each charge that the defect held. A relaxation stops, often at its first step in the second functional, once it is predicted to gain under 4 meV more in the first or 8 meV in the second, and that gain is counted. One that runs out of steps may have up to 50 meV left. The size correction (after Kumagai and Oba) uses a static permittivity of 6.9 to 8.9 by axis. Of two sites it is on the one that is lowest at a charge of +2, by 0.27 eV in PBEsol. Its other charges were started only there, and on another site its levels may differ.", "Only the nearest neighbours are listed, so longer bonds may be left out.", "In such a compound of Tl, HSE06's gap may be too wide as well as too narrow, and the levels' depths err with it.", "The remaining notes are on the crystal's structure and ground state.", "Without spin–orbit coupling, the gap in r²SCAN+rVV10 of a halide of Tl or Pb is typically about 10% too narrow.", "With spin–orbit coupling a gap in r²SCAN+rVV10 is usually too narrow, so it needn't be nearer the real one than the gap without."], "caution": "Some of these results are doubtful; see the notes after them.", "structure": {"cell": {"a": 16.777, "b": 5.072, "c": 12.377, "beta": 119.38}, "sites": [["Rb", "2a", 0, 0, 0], ["Rb", "4i", 0.2038, 0, 0.7958], ["Tl", "4i", 0.4021, 0, 0.5961], ["I", "2c", 0, 0, 0.5], ["I", "4i", 0.1962, 0, 0.3111], ["I", "4i", 0.402, 0, 0.1075]], "relaxed_in": "r²SCAN+rVV10", "starting_structure": "a calculated one from the Alexandria database"}, "values": {"host_band_gap_eV": 3.81, "stable_charges": null, "transition_levels": [{"charges": "+2/0", "above_valence_band_eV": null, "below_conduction_band_eV": null}]}, "ground_state": {"method": "r²SCAN+rVV10", "program": "our DFT code", "energy_above_hull_meV_per_atom": 13, "magnetic_order": "none"}, "notes_on_the_results": {"notes": ["VASP then ran HSE06 on two of the defect's structures and on the perfect cell, with the atoms held. Those are the states that were stable in r²SCAN or might become so, and the hybrid hasn't tested any other charge. The valence-band top is the perfect cell's highest level, moved by r²SCAN's step from its k-point to the true top, and the gap of 3.8 eV is HSE06's by our DFT code. These values leave out spin–orbit coupling, which narrows the ground state's gap by 0.44 eV.", "The study in r²SCAN has these doubts. At a charge of +2, but for the move of the valence-band top to HSE06's, holes are bound hardly more deeply than in the perfect crystal, if at all, and may lie on the host. So that charge isn't counted. Whether a charge more positive than 0 is stable isn't known, since that turns on an energy that this method can't give. The hybrid ran only on its structures, so a level beside a charge of +2 isn't settled here either.", "As the Fermi level rises through the gap, the defect's charge seems to go from +2 to 0. (+2/0) isn't settled: at a charge of +1, not every starting structure settled in the search for a distortion that traps its electron. Whatever that state's energy, the charges +2 and 0 cross 0.25 eV above the valence-band top and 3.55 eV below the conduction-band bottom. The charge of 0 may not be stable at all, since the state at a charge of +1 may lie lower. No negative state was found to be stable in the gap.", "Counting from the valence-band top, the study from r²SCAN+rVV10's energies, in the same gap, has (+2/0) unsettled at 0.20 eV. Not all of that study's levels are settled.", "At a charge of +2, it has 5 I at 3.37 to 3.57 Å, where Rb had 6 I at 3.58 to 3.65 Å (of which 1 I is now 4.18 Å away). At a charge of 0, it has 6 I at 3.46 to 3.55 Å, where Rb had 6 I at 3.58 to 3.65 Å.", "No run was made at a negative charge, since the search stops where PBEsol shows no level of the defect's own for more electrons, so such a state isn't ruled out. Not every starting structure settled in the search for a distortion that traps an electron at a charge of +2, so a lower state at a charge of +1 may have been missed."], "on_the_method": {"known_error": "This sort of defect wasn't checked systematically, but donors' levels deeper than 0.1 eV were 0.3 eV from measured ones on average, and anion vacancies' 0.5 eV."}}, "run_times": {"this_property": ["Our DFT code, r²SCAN single point, 2 runs (10 atoms): 10 s (20 k-points) and 22 s (108 k-points) on 4 vCPUs (Intel Xeon).", "Our DFT code, r²SCAN single point with band energies (10 atoms, 20 k-points, bands at 62 k-points): 12 s on 16 vCPUs (Intel Xeon).", "Our DFT code, r²SCAN single point with band energies, 2 runs (10 atoms): 16 s (54 k-points, bands at 4 k-points) and 44 s (20 k-points, bands at 44 k-points) on 4 vCPUs (Intel Xeon).", "Our DFT code, HSE06 single point with band energies (10 atoms, 16 k-points, bands at 4 k-points): 77 s on 16 vCPUs (AMD EPYC).", "Our DFT code, r²SCAN DFPT Γ-point phonons, permittivity and Born charges with their ground state (10 atoms, 20 k-points, further k-points of its own for the field's response): 71 s on 16 vCPUs (Intel Xeon).", "pydefect, finite-size charge corrections, 17 runs: 1 to 6 s each on 4 vCPUs, summing to 51 s.", "Its runs, timed or not, include those on the perfect crystal, and the semilocal search for the defect's structures."]}}